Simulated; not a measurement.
{"formula": "NaCu2CmF8", "space_group": "I422", "property": "refractive index and optical absorption", "method": {"name": "r²SCAN by independent particles, moved to HSE06's gap, without excitons, local fields, phonons or spin–orbit coupling", "program": "dft", "known_error": "We have no test on magnets, and in our tests on 54 other crystals with direct gaps over 1.2 eV, it missed the refractive index measured below the gap by 3% on average."}, "notes": ["Spin–orbit coupling, which is left out, narrows the band gap by an estimated 0.60 eV, and may move the onsets by as much.", "The onsets share the error of HSE06's gap. We have no test on such magnets, and in our tests on four magnetic dioxides of actinides HSE06 missed the measured gap by 0.3 eV on average.", "Coordinates of k are in the reciprocal axes of the conventional cell.", "The remaining notes are on the crystal's structure and ground state.", "Nearly all the compounds of Cm from which the hull is built are copies of like elements' compounds, so a missing competing phase is likelier than usual.", "With spin–orbit coupling a gap in r²SCAN is usually too narrow, so it needn't be nearer the real one than the gap without.", "r²SCAN can choose the wrong magnetic order, or give one to a crystal that really has none."], "caution": "Some of these results are doubtful; see the notes after them.", "structure": {"cell": {"a": 5.443, "c": 10.421}, "sites": [["Na", "2a", 0, 0, 0], ["Cu", "4d", 0, 0.5, 0.25], ["Cm", "2b", 0, 0, 0.5], ["F", "16k", 0.1723, 0.3189, 0.6237]], "relaxed_in": "r²SCAN", "starting_structure": "a calculated one, made by putting other elements into a structure from the Materials Project or the Crystallography Open Database, with its cell estimated from like compounds, by learned potentials and a fit to DFT's volumes"}, "values": {"refractive_index_at_long_wavelengths": 1.55, "electronic_permittivity": 2.4, "refractive_index_at_589_nm": 1.56, "refractive_index_at_589_nm_by_polarisation": {"across c": 1.55, "along c": 1.59}, "birefringence_at_long_wavelengths": 0.038, "birefringence_at_589_nm": 0.044, "abbe_number": 49, "onset_of_direct_absorption_at_1_per_μm_eV": 4.64, "onset_above_band_gap_eV": 0.06, "onset_of_direct_absorption_at_10_per_μm_eV": 4.73, "direct_absorption_at_589_nm_per_μm": 0, "efficiency_of_an_ideal_solar_cell_0.5_μm_thick_by_direct_absorption_percent": 0.0}, "ground_state": {"method": "r²SCAN", "program": "dft", "energy_above_hull_meV_per_atom": 0, "magnetic_order": "ferrimagnetic"}, "notes_on_the_results": {"notes": ["Every transition is moved up by 2.75 eV, which makes the least direct gap 4.64 eV, as in HSE06. The band gap in HSE06 is 4.59 eV, and without phonons nothing is absorbed between the two.", "The transition across r²SCAN's least direct gap, at the zone-boundary point k = (0.5, 0.5, 0), is weak: its Kane energy 2|p|²/m is 0.13 eV, as a mean over polarisations (0.00 across c and 0.39 along c). No transition at that point up to 3.0 eV higher has a mean Kane energy of 1 eV. But absorption is strong just above that gap, so the transition across the least direct gap doesn't describe the edge.", "The polarisations' onsets lie close together: their spread, from where one reaches 1 per μm to where all do, is 0.06 eV.", "Up to 12 eV, the mean ε₂, smoothed by 0.1 eV, has 5 peaks, of which the lowest in energy and the most prominent are 1.0 at 5.1 eV, 1.3 at 8.3 eV, 1.4 at 9.2 eV and 1.6 at 10.9 eV.", "The shift exceeds the gap that it corrects, so the strength of the absorption near the edge is uncertain. Where that absorption is strong, the index is uncertain too, even at long wavelengths. In a magnet one shift for all transitions is crude, and those within an ion's own shell, which colour many such crystals, are missing. If p, d or f levels of Cm form a band edge, spin–orbit coupling mixes them, which can brighten a weak or forbidden transition, though not one that parity forbids. r²SCAN misplaces the f levels of Cm, so the transitions from or to them are unreliable.", "The remaining notes are on the crystal's structure and ground state.", "Without a U, the gap in r²SCAN of a compound with moments on an open d shell can be several times too narrow."]}, "run_times": {"this_property": ["HSE06 single point with band energies (12 atoms, 75 k-points, bands at 4 k-points, spin-polarised): 97 s on 16 vCPUs (Intel Xeon).", "r²SCAN single point with independent-particle optics, 2 runs (12 atoms, 256 k-points, spin-polarised): 84 s (1 k-point for the optics, 30 empty bands) and 6.8 min (47 empty bands, k·p interpolation between the k-points) on 4 vCPUs (AMD EPYC).", "Together these used 59 vCPU-minutes."]}}